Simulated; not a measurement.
{"formula": "PbTcBr6", "space_group": "C2/m", "property": "refractive index and optical absorption", "method": {"name": "r²SCAN+rVV10 by independent particles, moved to HSE06's gap, without excitons, local fields, phonons or spin–orbit coupling", "program": "dft", "known_error": "We have no test on magnets, and in our tests on 54 other crystals with direct gaps over 1.2 eV, it missed the refractive index measured below the gap by 3% on average."}, "notes": ["Spin–orbit coupling, which is left out, may change the gap and this spectrum.", "The onsets share the error of HSE06's gap. In our one test on a magnet of a 4d or 5d metal HSE06's gap was about 2 eV wider than the measured one, and in 44 magnetic insulators of 3d metals it missed by 0.7 eV on average.", "The remaining notes are on the crystal's structure and ground state.", "Without a U, the gap in r²SCAN+rVV10 of a compound with moments on an open d shell can be several times too narrow.", "r²SCAN+rVV10 can choose the wrong magnetic order, or give one to a crystal that really has none."], "values": {"refractive_index_at_long_wavelengths": 2.23, "electronic_permittivity": 4.97, "refractive_index_at_589_nm": 2.51, "refractive_index_at_589_nm_by_polarisation": {"nearly perpendicular to the bc plane": 2.33, "along b": 2.36, "at 3° from c": 2.81}, "birefringence_at_long_wavelengths": 0.258, "birefringence_at_589_nm": 0.477, "abbe_number": null, "onset_of_direct_absorption_at_1_per_μm_eV": 2.37, "onset_above_band_gap_eV": 0.04, "onset_of_direct_absorption_at_10_per_μm_eV": 2.41, "direct_absorption_at_589_nm_per_μm": 0, "efficiency_of_an_ideal_solar_cell_0.5_μm_thick_by_direct_absorption_percent": 14.7}, "structure": {"cell": {"a": 8.368, "b": 9.988, "c": 7.453, "beta": 116.74}, "sites": [["Pb", "2a", 0, 0, 0], ["Tc", "2c", 0, 0, 0.5], ["Br", "4i", 0.2741, 0, 0.4438], ["Br", "8j", 0.1346, 0.1782, 0.7661]], "relaxed_in": "r²SCAN+rVV10", "starting_structure": "a calculated one from the Alexandria database"}, "ground_state": {"method": "r²SCAN+rVV10", "program": "dft", "energy_above_hull_meV_per_atom": 51, "magnetic_order": "antiferromagnetic"}, "notes_on_the_results": {"notes": ["Every transition is moved up by 0.72 eV, which makes the least direct gap 2.37 eV, as in HSE06. The band gap in HSE06 is 2.33 eV, and without phonons nothing is absorbed between the two.", "The transition across r²SCAN+rVV10's least direct gap is weak: its Kane energy 2|p|²/m is 0.08 eV, as a mean over polarisations. The first transition at that point whose mean Kane energy is 1 eV or more lies 2.45 eV higher. But absorption is strong just above that gap, so the transition across the least direct gap doesn't describe the edge.", "The polarisations' onsets lie close together: their spread, from where one reaches 1 per μm to where all do, is 0.05 eV.", "Up to 9 eV, the mean ε₂, smoothed by 0.1 eV, has peaks of 2.2 at 2.5 eV, 7.1 at 5.8 eV and 1.8 at 8.2 eV.", "The mean index doesn't rise from 656 nm to 486, where it is 2.42 and 2.40, so it has no Abbe number.", "Sunlight (AM1.5G) offers 8.5 mA/cm² above the band gap of 2.33 eV, of which a film 500 nm thick on a mirror, with no reflection at its front, absorbs 7.9. With only the radiative loss of a perfect absorber with that gap, a film's efficiency would be 14.7%.", "In a magnet one shift for all transitions is crude, and those within an ion's own shell, which colour many such crystals, are missing. Local fields would lower the index and the absorption most for light polarised perpendicular to its chains. With Pb, spin–orbit coupling could lower the edge by anything from almost nothing to about 1.2 eV, and no value from this spectrum is corrected for that. If p, d or f levels of Pb form a band edge, spin–orbit coupling mixes them, which can brighten a weak or forbidden transition, though not one that parity forbids."]}, "run_times": {"this_property": ["HSE06 single point with band energies (16 atoms, 18 k-points, bands at 8 k-points, spin-polarised): 78 s on 16 vCPUs (Intel Xeon).", "r²SCAN+rVV10 single point with independent-particle optics (16 atoms, 72 k-points, 176 bands, k·p interpolation between the k-points, spin-polarised): 1.8 min on 16 vCPUs (Intel Xeon).", "r²SCAN+rVV10 single point with independent-particle optics (16 atoms, 72 k-points, 1 k-point for the optics, 43 empty bands, spin-polarised): 35 s on 16 vCPUs (Intel Xeon).", "Together these used 58 vCPU-minutes."]}}